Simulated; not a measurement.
{"formula": "C16H38I2N4O2", "space_group": "P-1", "property": "electric field gradients and quadrupole couplings", "method": {"name": "r²SCAN+rVV10", "program": "dft", "known_error": "In our tests on 74 crystals, 83 quadrupole couplings of various elements lay typically 10% from the measured ones, and within 25% four times in five, though small ones can be far off."}, "notes": ["The gradients are for atoms at rest. Vzz is the tensor's principal value of largest size. A coupling is the size of eQVzz/h, for the isotope's tabulated quadrupole moment Q (Stone, IAEA, INDC(NDS)-0833, 2021). A site's number counts its element's sites in the structure's order.", "Spin–orbit coupling is left out, which can move the gradients at and beside I. In our tests it moved some heavy elements' by next to nothing, and Bi's in Bi₂Se₃ by over half.", "Our tests had no ²H, and no ¹⁴N in a molecule. Where water or a CH₃, NH₃ or NH₄ group turns, a measured coupling is an average, and can be far smaller.", "The remaining notes are on the crystal's structure and ground state.", "In a crystal of molecules, the gap in r²SCAN+rVV10 was typically 35 to 45% narrower than by G₀W₀ in our tests.", "With spin–orbit coupling a gap in r²SCAN+rVV10 is usually too narrow, so it needn't be nearer the real one than the gap without."], "values": {"sites": {"C1": {"Vzz_1e21_V_per_m2": 0.76, "asymmetry": 0.79}, "C2": {"Vzz_1e21_V_per_m2": 3.95, "asymmetry": 0.07}, "C3": {"Vzz_1e21_V_per_m2": 3.68, "asymmetry": 0.09}, "C4": {"Vzz_1e21_V_per_m2": 1.0, "asymmetry": 0.48}, "C5": {"Vzz_1e21_V_per_m2": 3.69, "asymmetry": 0.17}, "C6": {"Vzz_1e21_V_per_m2": 2.16, "asymmetry": 0.59}, "C7": {"Vzz_1e21_V_per_m2": 0.67, "asymmetry": 0.76}, "C8": {"Vzz_1e21_V_per_m2": 0.96, "asymmetry": 0.01}, "H1": {"Vzz_1e21_V_per_m2": 3.88, "asymmetry": 0.12, "isotope": "2H", "quadrupole_coupling_size_MHz": 0.268, "highest_NQR_line_MHz": 0.209}, "H2": {"Vzz_1e21_V_per_m2": 2.62, "asymmetry": 0.05, "isotope": "2H", "quadrupole_coupling_size_MHz": 0.181, "highest_NQR_line_MHz": 0.138}, "H3": {"Vzz_1e21_V_per_m2": 2.61, "asymmetry": 0.04, "isotope": "2H", "quadrupole_coupling_size_MHz": 0.181, "highest_NQR_line_MHz": 0.137}, "H4": {"Vzz_1e21_V_per_m2": 2.65, "asymmetry": 0.07, "isotope": "2H", "quadrupole_coupling_size_MHz": 0.183, "highest_NQR_line_MHz": 0.141}, "H5": {"Vzz_1e21_V_per_m2": 2.78, "asymmetry": 0.04, "isotope": "2H", "quadrupole_coupling_size_MHz": 0.192, "highest_NQR_line_MHz": 0.146}, "H6": {"Vzz_1e21_V_per_m2": 2.34, "asymmetry": 0.08, "isotope": "2H", "quadrupole_coupling_size_MHz": 0.161, "highest_NQR_line_MHz": 0.124}, "H7": {"Vzz_1e21_V_per_m2": 3.82, "asymmetry": 0.12, "isotope": "2H", "quadrupole_coupling_size_MHz": 0.264, "highest_NQR_line_MHz": 0.206}, "H8": {"Vzz_1e21_V_per_m2": 2.74, "asymmetry": 0.03, "isotope": "2H", "quadrupole_coupling_size_MHz": 0.189, "highest_NQR_line_MHz": 0.143}, "H9": {"Vzz_1e21_V_per_m2": 2.73, "asymmetry": 0.04, "isotope": "2H", "quadrupole_coupling_size_MHz": 0.188, "highest_NQR_line_MHz": 0.143}, "H10": {"Vzz_1e21_V_per_m2": 2.68, "asymmetry": 0.03, "isotope": "2H", "quadrupole_coupling_size_MHz": 0.185, "highest_NQR_line_MHz": 0.14}, "H11": {"Vzz_1e21_V_per_m2": 2.68, "asymmetry": 0.07, "isotope": "2H", "quadrupole_coupling_size_MHz": 0.185, "highest_NQR_line_MHz": 0.142}, "H12": {"Vzz_1e21_V_per_m2": 2.93, "asymmetry": 0.08, "isotope": "2H", "quadrupole_coupling_size_MHz": 0.203, "highest_NQR_line_MHz": 0.156}, "H13": {"Vzz_1e21_V_per_m2": 2.76, "asymmetry": 0.08, "isotope": "2H", "quadrupole_coupling_size_MHz": 0.19, "highest_NQR_line_MHz": 0.147}, "H14": {"Vzz_1e21_V_per_m2": 2.78, "asymmetry": 0.04, "isotope": "2H", "quadrupole_coupling_size_MHz": 0.192, "highest_NQR_line_MHz": 0.146}, "H15": {"Vzz_1e21_V_per_m2": 2.69, "asymmetry": 0.03, "isotope": "2H", "quadrupole_coupling_size_MHz": 0.186, "highest_NQR_line_MHz": 0.141}, "H16": {"Vzz_1e21_V_per_m2": 2.6, "asymmetry": 0.05, "isotope": "2H", "quadrupole_coupling_size_MHz": 0.179, "highest_NQR_line_MHz": 0.137}, "H17": {"Vzz_1e21_V_per_m2": 2.77, "asymmetry": 0.03, "isotope": "2H", "quadrupole_coupling_size_MHz": 0.191, "highest_NQR_line_MHz": 0.145}, "H18": {"Vzz_1e21_V_per_m2": 2.87, "asymmetry": 0.04, "isotope": "2H", "quadrupole_coupling_size_MHz": 0.198, "highest_NQR_line_MHz": 0.151}, "H19": {"Vzz_1e21_V_per_m2": 2.73, "asymmetry": 0.04, "isotope": "2H", "quadrupole_coupling_size_MHz": 0.189, "highest_NQR_line_MHz": 0.143}, "O": {"Vzz_1e21_V_per_m2": -14.7, "asymmetry": 0.78, "isotope": "17O", "quadrupole_coupling_size_MHz": 9.11, "highest_NQR_line_MHz": 2.5}, "N1": {"Vzz_1e21_V_per_m2": -7.84, "asymmetry": 0.05, "isotope": "14N", "quadrupole_coupling_size_MHz": 3.88, "highest_NQR_line_MHz": 2.96}, "N2": {"Vzz_1e21_V_per_m2": -2.27, "asymmetry": 0.77, "isotope": "14N", "quadrupole_coupling_size_MHz": 1.12, "highest_NQR_line_MHz": 1.06}, "I": {"Vzz_1e21_V_per_m2": -5.92, "asymmetry": 0.66, "Vzz_axis": "at 74° to the line to its nearest atom, an H", "isotope": "127I", "quadrupole_coupling_size_MHz": 98.5, "highest_NQR_line_MHz": 27.6}}}, "structure": {"cell": {"a": 8.445, "b": 8.52, "c": 8.604, "alpha": 76, "beta": 65.67, "gamma": 74.51}, "sites": [["C", "2i", 0.044, 0.3291, 0.2088], ["C", "2i", 0.1248, 0.6881, 0.6374], ["C", "2i", 0.218, 0.2812, 0.2389], ["C", "2i", 0.2211, 0.3866, 0.3573], ["C", "2i", 0.2501, 0.972, 0.2403], ["C", "2i", 0.2778, 0.8065, 0.3498], ["C", "2i", 0.2864, 0.5834, 0.6662], ["C", "2i", 0.3722, 0.2972, 0.0669], ["H", "2i", 0.0244, 0.768, 0.1361], ["H", "2i", 0.035, 0.4577, 0.1464], ["H", "2i", 0.0491, 0.2603, 0.1135], ["H", "2i", 0.1286, 0.9921, 0.2162], ["H", "2i", 0.1217, 0.3665, 0.4868], ["H", "2i", 0.1195, 0.1076, 0.4424], ["H", "2i", 0.1872, 0.8027, 0.9786], ["H", "2i", 0.1956, 0.5154, 0.3013], ["H", "2i", 0.2759, 0.5899, 0.7955], ["H", "2i", 0.2898, 0.4543, 0.6638], ["H", "2i", 0.3069, 0.7127, 0.2696], ["H", "2i", 0.3425, 0.0797, 0.3689], ["H", "2i", 0.3613, 0.9794, 0.1176], ["H", "2i", 0.3511, 0.3572, 0.3672], ["H", "2i", 0.3641, 0.2366, 0.9727], ["H", "2i", 0.3941, 0.7949, 0.381], ["H", "2i", 0.3668, 0.4282, 0.0162], ["H", "2i", 0.4091, 0.6188, 0.5715], ["H", "2i", 0.4984, 0.2467, 0.0835], ["O", "2i", 0.1442, 0.7148, 0.072], ["N", "2i", 0.1183, 0.7867, 0.5013], ["N", "2i", 0.2356, 0.1053, 0.3321], ["I", "2i", 0.2809, 0.045, 0.745]], "relaxed_in": "r²SCAN+rVV10", "starting_structure": "a measured one from the Crystallography Open Database"}, "ground_state": {"method": "r²SCAN+rVV10", "program": "dft", "energy_above_hull_meV_per_atom": 91, "magnetic_order": "none"}, "notes_on_the_results": {"notes": ["By Löwdin's projections, I's p orbital along the axis of Vzz holds 1.93 electrons, and the two across it 1.88 each on average. These counts move charge from anions to cations, so they compare only between sites with like neighbours, and to about 0.03 electron. In our tests an imbalance of under 0.2 electron followed the gradient poorly."]}, "run_times": {"this_property": ["r²SCAN+rVV10 single point with electric field gradients (62 atoms, 80 k-points): 20 s on 16 vCPUs (AMD EPYC).", "r²SCAN+rVV10 single point (62 atoms, 80 k-points): 50 s on 16 vCPUs (AMD EPYC).", "Together these used 19 vCPU-minutes."]}}